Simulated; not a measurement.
{"formula": "GaAl7N8", "space_group": "Cm", "property": "point defect", "of": {"defect": "Si on Ga's site"}, "method": {"name": "r²SCAN supercell at one k-point, searched from several starting structures in PBEsol, corrected for its size, and set against HSE06's band edges, with the energies of the states that are stable or nearly so from a larger supercell of 128 atoms", "program": "VASP 6.6.1, with our DFT code for the band edges and the permittivity, and pydefect 0.10.1 for the correction", "known_error": "Twenty donors' levels were 0.15 eV from measured ones on average, but the seven deeper than 0.1 eV were 0.4 off and the worst 1.4; formation energies were 0.5 eV off for Schottky and Frenkel pairs, nearly all in halides, and a like calculation of neutral oxygen vacancies was 0.8 eV off; those tests had no larger supercell."}, "notes": ["Charges from +1 to −1 were calculated, in a supercell of 64 atoms whose images lie 9.6 Å apart. There, at one mean-value k-point, away from Γ, VASP relaxed eleven defect structures with PBEsol, and then, with r²SCAN, the best at each charge that the defect held. A relaxation stops, often at its first step in the second functional, once it is predicted to gain under 4 meV more in the first or 8 meV in the second, and that gain is counted. One that runs out of steps may have up to 50 meV left. The size correction (after Kumagai and Oba) uses a static permittivity of 7.9 to 9.2 by axis.", "A DX centre isn't ruled out, since the search has missed that deep state of charge −1 in other such donors. Only the nearest neighbours are listed, so longer bonds may be left out. HSE06 often makes so wide a gap too narrow, by a few tenths of an eV or, in the widest, by over 2 eV, so levels may lie further from one edge or both than is given, and one just inside the true gap may be missed. The edges' error also passes into the formation energies of charged states, and of those with a shallow or localised carrier.", "The remaining notes are on the crystal's structure and ground state.", "The gap in r²SCAN is typically 20 to 30% too narrow, by our tests."], "structure": {"cell": {"a": 10.018, "b": 6.231, "c": 7.364, "beta": 132.88}, "sites": [["Ga", "2a", 0, 0, 0], ["Al", "2a", 0.0854, 0, 0.6667], ["Al", "2a", 0.5012, 0, 0.0005], ["Al", "2a", 0.5827, 0, 0.666], ["Al", "4b", 0.2511, 0.2502, 0.5007], ["Al", "4b", 0.3348, 0.2494, 0.1681], ["N", "2a", 0.3109, 0, 0.0007], ["N", "2a", 0.3929, 0, 0.6667], ["N", "2a", 0.8053, 0, 1], ["N", "2a", 0.8928, 0, 0.6602], ["N", "4b", 0.0613, 0.2506, 0.5007], ["N", "4b", 0.1471, 0.2547, 0.1709]], "relaxed_in": "r²SCAN", "starting_structure": "an ordered model of a disordered alloy, made by putting other elements into a structure from the Materials Project or the Crystallography Open Database and relaxing it with the learned potential PET-OMat"}, "values": {"host_band_gap_eV": 5.23, "stable_charges": [1, 0], "transition_levels": [{"charges": "+1/0", "above_valence_band_eV": 5.17, "below_conduction_band_eV": 0.06, "kind": "shallow donor"}], "formation_energy_with_fermi_level_at_valence_band_top_eV": {"+1": -2.81, "0": 2.36, "-1": 8.17}, "formation_energy_with_fermi_level_in_mid_gap_eV": -0.2, "growth_for_these_energies": {"favours_the_defect": "most", "chemical_potentials_from_elements_at_0_K_eV": {"Si": -1.25, "Ga": 0.0}, "in_equilibrium_with": ["elemental Ga", "solid AlN from the Materials Project", "solid Si₃N₄ from the Materials Project"]}}, "ground_state": {"method": "r²SCAN", "program": "our DFT code", "energy_above_hull_meV_per_atom": 3, "magnetic_order": "none"}, "notes_on_the_results": {"notes": ["Aligned by the mean electrostatic potential, HSE06's valence-band top lies 0.65 eV below r²SCAN's, and its conduction-band bottom 0.09 eV above r²SCAN's, whose gap is 4.49 eV with the supercell's settings. Unless it is said below, a deep level stays put while those edges move, so its depth changes by that edge's shift.", "With r²SCAN, VASP also relaxed the states that are stable or nearly so in a larger supercell, of 128 atoms whose images lie 11.8 Å apart, and corrected them likewise. That changed their energies by +0.01 eV at +1. The results include those changes, while the structures and any other state's energy are the first cell's. Counting from the valence-band top, the first cell alone gave (+1/0) shallow, about 0.059 eV from the conduction-band bottom by a hydrogen-like model.", "The level (+1/0) is shallow: no deeper state of its electron was found by a search that began in PBEsol, and a hydrogen-like model with a calculated band mass of 0.3 free-electron masses binds it by roughly 0.059 eV. No negative state was found to be stable in the gap (though the crossing (+1/−1) lies only 0.26 eV inside the conduction band).", "At a charge of +1, it has 4 N at 1.77 Å, where Ga had 4 N at 1.94 Å.", "At a charge of −1 it or the atoms near it can rearrange, but the best such structure that was found misses being stable by 0.58 eV where it comes nearest: it has 3 N at 1.82 Å, where Ga had 4 N at 1.94 Å, and lies 0.5 Å off the site.", "These energies put the crystal 3 meV per atom above its competing phases of other formulas, which is within the functional's error, so it is taken as level with them, which narrows the chemical potentials' range or fixes them.", "N₂ is taken as no richer than at 1000 K and 1 bar, and all else is at 0 K. With the Fermi level less than 2.81 eV above the valence-band top its energy is below zero, so it would form until it had pushed the Fermi level back."]}, "run_times": {"this_property": ["Our DFT code, r²SCAN single point (16 atoms, 63 k-points): 11 s on 4 vCPUs (Intel Xeon Platinum 8259CL).", "Our DFT code, HSE06 single point (16 atoms, 32 k-points): 27 s on 16 vCPUs (Intel Xeon).", "Our DFT code, r²SCAN single point with band energies (16 atoms, 108 k-points, bands at 4 k-points): 22 s on 4 vCPUs (Intel Xeon Platinum 8259CL).", "Our DFT code, r²SCAN DFPT Γ-point phonons, permittivity and Born charges with their ground state (16 atoms, 63 k-points, 63-point k-mesh for the density and further k-points of its own for the field's response): 81 s on 4 vCPUs (Intel Xeon 6975P-C).", "pydefect, finite-size charge corrections, 12 runs: 1 to 3 s each on 4 vCPUs (AMD EPYC), summing to 24 s.", "Its runs, timed or not, include those on the perfect crystal, and any on an element, but not those behind its hull of competing phases."]}}